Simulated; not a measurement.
{"formula": "ScZr5Zn4", "space_group": "P4/mmm", "property": "orbital make-up of the electronic states", "method": {"name": "r²SCAN, with Löwdin's projections of the states", "program": "our DFT code", "known_error": "In our tests on 61 crystals, our DFT code and VASP agreed within 0.05 eV on a centre and 1 point on a share nine times in ten, but another choice of orbitals often changes a share by 10 to 60% of itself, and typically moves a centre by 0.1 eV, or by 0.3 for an early metal's d and 0.7 for a metal's p."}, "notes": ["Our DFT code projects the states on free atoms' orbitals, made orthogonal by Löwdin's method, and our own script averages over energy, so counts and shares are approximate.", "A shell's centre is the mean energy of the middle 80% of its filled states, over all its element's atoms, and its marks are the means around their 10% and 90% points. Its count includes its share of the bonds, so a formally empty shell has one too.", "In our tests against measurement (in arXiv:1505.05245 and arXiv:2007.11150), r²SCAN put the d states of Zn and Cd 1.6 to 3.2 eV too high.", "Energies are from the Fermi level, and states are counted down to −17 eV. A shell may have gaps between its marks, so its centre is a mean and needn't be a level. Weight in a distant band can pull a mark far out, and the centre too.", "Densities of states are of both spins, and are converged to about 5%, except beside narrow peaks and in dips. Those at the Fermi level are averaged over about 0.1 eV, so beside a steep edge they take in its tail.", "The rest of the states lies in shells that aren't named, such as most elements' outer s, or in no orbital, as between the atoms. Most metals' empty p shells aren't projected on, so their neighbours' counts and shares take in part of that weight.", "The d shell of Sc is wide enough to take in part of the neighbours' states, so its weight in the filled states and at the Fermi level can be too high."], "caution": "The crystal's structure or ground state is in some doubt; see the notes after the results.", "values": {"filled_shells": {"Sc 3d": {"electrons_per_atom": 1.8, "centre_eV": -0.92, "lower_mark_eV": -2.2, "upper_mark_eV": -0.2}, "Zr 4d": {"electrons_per_atom": 3.4, "centre_eV": -1.59, "lower_mark_eV": -4.6, "upper_mark_eV": -0.4}, "Zn 3d": {"electrons_per_atom": 9.9, "centre_eV": -7.33, "lower_mark_eV": -7.5, "upper_mark_eV": -7.2}}, "states_at_the_fermi_level_per_eV_per_atom": 0.45, "mean_states_per_eV_per_atom_in_ranges_from_the_fermi_level": {"−1.5 to 0 eV": 0.88, "−0.3 to 0 eV": 0.66, "0 to 0.3 eV": 0.65, "0 to 1.5 eV": 0.8}, "shares_at_the_fermi_level_percent": {"Zr 4d": 65, "Sc 3d": 16, "Zn 3d": 1, "the rest": 18}, "states_at_the_fermi_level_per_eV_per_atom_of_its_element": {"Sc 3d": 0.74, "Zr 4d": 0.58, "Zn 3d": 0.006}}, "structure": {"cell": {"a": 3.305, "c": 17.874}, "sites": [["Sc", "1a", 0, 0, 0], ["Zr", "1d", 0.5, 0.5, 0.5], ["Zr", "2h", 0.5, 0.5, 0.1229], ["Zr", "2h", 0.5, 0.5, 0.3127], ["Zn", "2g", 0, 0, 0.2183], ["Zn", "2g", 0, 0, 0.4065]], "relaxed_in": "r²SCAN", "starting_structure": "a calculated one from the Alexandria database"}, "ground_state": {"method": "r²SCAN", "program": "our DFT code", "energy_above_hull_meV_per_atom": 47, "magnetic_order": "ferromagnetic", "kind_of_order_is_decided_in_this_method": false}, "notes_on_the_results": {"notes": ["Within 1.5 eV of the Fermi level the density of states, per eV and atom and averaged over about 0.1 eV, is highest (1.25) at −0.70 eV. It stays above half of that from −2.28 to −0.12 eV, which reaches beyond those 1.5 eV. Within 1.5 eV of the Fermi level it is lowest (0.45) at the Fermi level.", "The remaining notes are on the crystal's structure and ground state.", "The magnetic order is undecided, since the lowest states are too close to rank with confidence. DFT often gives a metal weak moments that the real one lacks, so this one's may not be real."]}, "run_times": {"this_property": ["Our DFT code, r²SCAN single point with density of states (10 atoms, 363 k-points, 1,600-point k-mesh for the density of states, spin-polarised): 41 s on 16 vCPUs (AMD EPYC)."]}}